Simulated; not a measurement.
{"series": "On surfaces of HfF₄, a metal atom takes 1 CH₃ in exchange for the surface's halide", "what_changes": "the face or the site", "about": "These values are gathered from the members' own records, and the series may have further members that aren't given here. A pair of members is compared in the methods that have both. The methods disagree on it if two put it in opposite orders, each by more than any stated margin, and it's otherwise too close to tell if one is within that margin. Signs are counted likewise. A percentage is null where the mean size is within the margin. Agreement between methods doesn't show that they're right.", "quantities": [{"quantity": "the energy to take up the last ligand from its acid, in eV", "methods_and_checks": ["A model of a step in thermal atomic layer etching. Materials and reagents are varied systematically, so this pair needn't be a known or workable etch. Each value is the energy of its equation's right side less the left, so a large positive one is a very unfavourable step. What isn't in square brackets is a gas. Each gas is the one written molecule, though some would condense or form dimers, as those of Al and Ga do strongly. Plane-wave PAW DFT, with no zero-point terms. Learned potentials proposed the structures, r²SCAN+rVV10 converged them, and any other method is a single point on those. RPBE has no dispersion term, so can put a state that dispersion binds, as it does a large adsorbed molecule, far too high. This sort missed our check against the temperatures at which chlorosilanes and TiCl₄ begin to etch fluoride powders, which tests only an order. Over 17 cases, the energy of an atom's whole removal from one flat face in r²SCAN+rVV10 put 28 of 38 like pairs (74%) in the measured order, where the mark was 75% and chance gives 50%. Those cases rest on seven slabs, and no other ligand or sort of surface was tested. With two or more ligands on the atom, one search alone can miss a far lower form. "], "members": [{"member": "HfF₄(-111)", "note": "[surface] + CH₄ → [Hf with 1 CH₃] + HF. This slab ends otherwise than ZrF₄'s of the same face, with two terminal F on the site for one, so their difference isn't the element's.", "r²SCAN+rVV10": 2.43, "HSE06-D3(BJ)": 2.27, "rev-vdW-DF2": 2.36, "RPBE": 2.39, "ωB97M-V": 2.32}, {"member": "HfF₄(100)", "note": "[surface] + CH₄ → [Hf with 1 CH₃] + HF.", "r²SCAN+rVV10": 2.35, "HSE06-D3(BJ)": 2.19, "rev-vdW-DF2": 2.3, "RPBE": 2.38, "ωB97M-V": 2.26}, {"member": "HfF₄(100) with one added HfF₄ unit", "note": "[surface] + CH₄ → [Hf with 1 CH₃] + HF. It starts from a rebuilt surface, 0.09 eV below the prepared one in r²SCAN+rVV10, in which the Hf atom has 6 F as neighbours. HSE06-D3(BJ), rev-vdW-DF2 and above all RPBE put the prepared surface below the rebuilt one, which shifts their values wherever only one side is rebuilt.", "r²SCAN+rVV10": 2.47, "HSE06-D3(BJ)": 2.13, "rev-vdW-DF2": 2.2, "ωB97M-V": 2.4}, {"member": "amorphous HfF₄", "note": "[surface] + CH₄ → [Hf with 1 CH₃] + HF. Its own record lists a doubt.", "r²SCAN+rVV10": 2.37, "HSE06-D3(BJ)": 2.22, "rev-vdW-DF2": 2.3, "RPBE": 2.4, "ωB97M-V": 2.27}]}, {"quantity": "the energy for the atom to leave with its ligands, in eV", "methods_and_checks": ["A model of a step in thermal atomic layer etching. Materials and reagents are varied systematically, so this pair needn't be a known or workable etch. Each value is the energy of its equation's right side less the left, so a large positive one is a very unfavourable step. What isn't in square brackets is a gas. Each gas is the one written molecule, though some would condense or form dimers, as those of Al and Ga do strongly. Plane-wave PAW DFT, with no zero-point terms. Learned potentials proposed the structures, r²SCAN+rVV10 converged them, and any other method is a single point on those. RPBE has no dispersion term, so can put a state that dispersion binds, as it does a large adsorbed molecule, far too high. This sort missed our check against the temperatures at which chlorosilanes and TiCl₄ begin to etch fluoride powders, which tests only an order. Over 17 cases, the energy of an atom's whole removal from one flat face in r²SCAN+rVV10 put 28 of 38 like pairs (74%) in the measured order, where the mark was 75% and chance gives 50%. Those cases rest on seven slabs, and no other ligand or sort of surface was tested. With two or more ligands on the atom, one search alone can miss a far lower form. "], "members": [{"member": "HfF₄(-111)", "note": "[Hf with 1 CH₃] → [vacancy] + HfF₃(CH₃). This slab ends otherwise than ZrF₄'s of the same face, with two terminal F on the site for one, so their difference isn't the element's.", "r²SCAN+rVV10": 2.81, "HSE06-D3(BJ)": 2.67, "rev-vdW-DF2": 2.2, "RPBE": 0.97, "ωB97M-V": 2.83}, {"member": "HfF₄(100)", "note": "[Hf with 1 CH₃] → [vacancy] + HfF₃(CH₃).", "r²SCAN+rVV10": 3.57, "HSE06-D3(BJ)": 3.19, "rev-vdW-DF2": 2.59, "RPBE": 0.62, "ωB97M-V": 3.63}, {"member": "HfF₄(100) with one added HfF₄ unit", "note": "[Hf with 1 CH₃] → [vacancy] + HfF₃(CH₃). It starts from a rebuilt surface, 0.09 eV below the prepared one in r²SCAN+rVV10, in which the Hf atom has 6 F as neighbours. HSE06-D3(BJ), rev-vdW-DF2 and above all RPBE put the prepared surface below the rebuilt one, which shifts their values wherever only one side is rebuilt.", "r²SCAN+rVV10": 2.02, "HSE06-D3(BJ)": 1.63, "rev-vdW-DF2": 1.27, "RPBE": -0.28, "ωB97M-V": 2.07}, {"member": "amorphous HfF₄", "note": "[Hf with 1 CH₃] → [vacancy] + HfF₃(CH₃). Its own record lists a doubt.", "r²SCAN+rVV10": 2.91, "HSE06-D3(BJ)": 2.66, "rev-vdW-DF2": 2.13, "ωB97M-V": 2.99}]}, {"quantity": "the energy of the whole removal from this site, in eV", "methods_and_checks": ["A model of a step in thermal atomic layer etching. Materials and reagents are varied systematically, so this pair needn't be a known or workable etch. Each value is the energy of its equation's right side less the left, so a large positive one is a very unfavourable step. What isn't in square brackets is a gas. Each gas is the one written molecule, though some would condense or form dimers, as those of Al and Ga do strongly. Plane-wave PAW DFT, with no zero-point terms. Learned potentials proposed the structures, r²SCAN+rVV10 converged them, and any other method is a single point on those. RPBE has no dispersion term, so can put a state that dispersion binds, as it does a large adsorbed molecule, far too high. This sort missed our check against the temperatures at which chlorosilanes and TiCl₄ begin to etch fluoride powders, which tests only an order. Over 17 cases, the energy of an atom's whole removal from one flat face in r²SCAN+rVV10 put 28 of 38 like pairs (74%) in the measured order, where the mark was 75% and chance gives 50%. Those cases rest on seven slabs, and no other ligand or sort of surface was tested. With two or more ligands on the atom, one search alone can miss a far lower form. "], "members": [{"member": "HfF₄(-111)", "note": "[surface] + CH₄ → [vacancy] + HfF₃(CH₃) + HF. This slab ends otherwise than ZrF₄'s of the same face, with two terminal F on the site for one, so their difference isn't the element's.", "r²SCAN+rVV10": 5.24, "HSE06-D3(BJ)": 4.94, "rev-vdW-DF2": 4.55, "RPBE": 3.36, "ωB97M-V": 5.15}, {"member": "HfF₄(100)", "note": "[surface] + CH₄ → [vacancy] + HfF₃(CH₃) + HF.", "r²SCAN+rVV10": 5.93, "HSE06-D3(BJ)": 5.38, "rev-vdW-DF2": 4.9, "RPBE": 3.0, "ωB97M-V": 5.89}, {"member": "HfF₄(100) with one added HfF₄ unit", "note": "[surface] + CH₄ → [vacancy] + HfF₃(CH₃) + HF. It starts from a rebuilt surface, 0.09 eV below the prepared one in r²SCAN+rVV10, in which the Hf atom has 6 F as neighbours. HSE06-D3(BJ), rev-vdW-DF2 and above all RPBE put the prepared surface below the rebuilt one, which shifts their values wherever only one side is rebuilt.", "r²SCAN+rVV10": 4.49, "HSE06-D3(BJ)": 3.76, "rev-vdW-DF2": 3.47, "ωB97M-V": 4.47}, {"member": "amorphous HfF₄", "note": "[surface] + CH₄ → [vacancy] + HfF₃(CH₃) + HF. Its own record lists a doubt.", "r²SCAN+rVV10": 5.27, "HSE06-D3(BJ)": 4.87, "rev-vdW-DF2": 4.43, "RPBE": 2.91, "ωB97M-V": 5.26}]}, {"quantity": "the energy to take up the last ligand from another reagent, in eV", "methods_and_checks": ["A model of a step in thermal atomic layer etching. Materials and reagents are varied systematically, so this pair needn't be a known or workable etch. Each value is the energy of its equation's right side less the left, so a large positive one is a very unfavourable step. What isn't in square brackets is a gas. Each gas is the one written molecule, though some would condense or form dimers, as those of Al and Ga do strongly. Plane-wave PAW DFT, with no zero-point terms. Learned potentials proposed the structures, r²SCAN+rVV10 converged them, and any other method is a single point on those. RPBE has no dispersion term, so can put a state that dispersion binds, as it does a large adsorbed molecule, far too high. This sort missed our check against the temperatures at which chlorosilanes and TiCl₄ begin to etch fluoride powders, which tests only an order. Over 17 cases, the energy of an atom's whole removal from one flat face in r²SCAN+rVV10 put 28 of 38 like pairs (74%) in the measured order, where the mark was 75% and chance gives 50%. Those cases rest on seven slabs, and no other ligand or sort of surface was tested. With two or more ligands on the atom, one search alone can miss a far lower form. "], "members": [{"member": "HfF₄(-111)", "note": "[surface] + Al(CH₃)₃ → [Hf with 1 CH₃] + AlF(CH₃)₂. This slab ends otherwise than ZrF₄'s of the same face, with two terminal F on the site for one, so their difference isn't the element's.", "r²SCAN+rVV10": 0.26, "HSE06-D3(BJ)": 0.23, "rev-vdW-DF2": 0.25, "RPBE": 0.33, "ωB97M-V": 0.21}, {"member": "HfF₄(100)", "note": "[surface] + Al(CH₃)₃ → [Hf with 1 CH₃] + AlF(CH₃)₂.", "r²SCAN+rVV10": 0.18, "HSE06-D3(BJ)": 0.15, "rev-vdW-DF2": 0.2, "RPBE": 0.32, "ωB97M-V": 0.14}, {"member": "HfF₄(100) with one added HfF₄ unit", "note": "[surface] + Al(CH₃)₃ → [Hf with 1 CH₃] + AlF(CH₃)₂. It starts from a rebuilt surface, 0.09 eV below the prepared one in r²SCAN+rVV10, in which the Hf atom has 6 F as neighbours. HSE06-D3(BJ), rev-vdW-DF2 and above all RPBE put the prepared surface below the rebuilt one, which shifts their values wherever only one side is rebuilt.", "r²SCAN+rVV10": 0.3, "HSE06-D3(BJ)": 0.09, "rev-vdW-DF2": 0.1, "ωB97M-V": 0.29}, {"member": "amorphous HfF₄", "note": "[surface] + Al(CH₃)₃ → [Hf with 1 CH₃] + AlF(CH₃)₂. Its own record lists a doubt.", "r²SCAN+rVV10": 0.2, "HSE06-D3(BJ)": 0.18, "rev-vdW-DF2": 0.2, "RPBE": 0.34, "ωB97M-V": 0.16}]}, {"quantity": "the energy of the whole removal from this site by that reagent, in eV", "methods_and_checks": ["A model of a step in thermal atomic layer etching. Materials and reagents are varied systematically, so this pair needn't be a known or workable etch. Each value is the energy of its equation's right side less the left, so a large positive one is a very unfavourable step. What isn't in square brackets is a gas. Each gas is the one written molecule, though some would condense or form dimers, as those of Al and Ga do strongly. Plane-wave PAW DFT, with no zero-point terms. Learned potentials proposed the structures, r²SCAN+rVV10 converged them, and any other method is a single point on those. RPBE has no dispersion term, so can put a state that dispersion binds, as it does a large adsorbed molecule, far too high. This sort missed our check against the temperatures at which chlorosilanes and TiCl₄ begin to etch fluoride powders, which tests only an order. Over 17 cases, the energy of an atom's whole removal from one flat face in r²SCAN+rVV10 put 28 of 38 like pairs (74%) in the measured order, where the mark was 75% and chance gives 50%. Those cases rest on seven slabs, and no other ligand or sort of surface was tested. With two or more ligands on the atom, one search alone can miss a far lower form. "], "members": [{"member": "HfF₄(-111)", "note": "[surface] + Al(CH₃)₃ → [vacancy] + HfF₃(CH₃) + AlF(CH₃)₂. This slab ends otherwise than ZrF₄'s of the same face, with two terminal F on the site for one, so their difference isn't the element's.", "r²SCAN+rVV10": 3.07, "HSE06-D3(BJ)": 2.9, "rev-vdW-DF2": 2.45, "RPBE": 1.3, "ωB97M-V": 3.04}, {"member": "HfF₄(100)", "note": "[surface] + Al(CH₃)₃ → [vacancy] + HfF₃(CH₃) + AlF(CH₃)₂.", "r²SCAN+rVV10": 3.75, "HSE06-D3(BJ)": 3.34, "rev-vdW-DF2": 2.79, "RPBE": 0.94, "ωB97M-V": 3.77}, {"member": "HfF₄(100) with one added HfF₄ unit", "note": "[surface] + Al(CH₃)₃ → [vacancy] + HfF₃(CH₃) + AlF(CH₃)₂. It starts from a rebuilt surface, 0.09 eV below the prepared one in r²SCAN+rVV10, in which the Hf atom has 6 F as neighbours. HSE06-D3(BJ), rev-vdW-DF2 and above all RPBE put the prepared surface below the rebuilt one, which shifts their values wherever only one side is rebuilt.", "r²SCAN+rVV10": 2.32, "HSE06-D3(BJ)": 1.72, "rev-vdW-DF2": 1.37, "ωB97M-V": 2.36}, {"member": "amorphous HfF₄", "note": "[surface] + Al(CH₃)₃ → [vacancy] + HfF₃(CH₃) + AlF(CH₃)₂. Its own record lists a doubt.", "r²SCAN+rVV10": 3.1, "HSE06-D3(BJ)": 2.83, "rev-vdW-DF2": 2.33, "ωB97M-V": 3.14}]}]}